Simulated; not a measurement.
{"formula": "MgP4", "space_group": "P2_1/c", "property": "point defect", "of": {"defect": "O on P's site", "site": ["P", "4e", 0.2536, 0.206, 0.7536]}, "method": {"name": "DD-RSH-CAM supercell at one k-point, with the atoms held where r²SCAN left them after a search in PBEsol, and corrected for its size", "program": "VASP 6.6.1, with our DFT code for the band gap and the permittivities, and pydefect 0.10.1 for the correction", "known_error": "Seventeen donors' levels were 0.19 eV from measured ones on average, but the six deeper than 0.1 eV were 0.4 off and the worst 1.7."}, "notes": ["Charges from +1 to −1 were calculated, in a supercell of 50 atoms whose images lie 9.8 Å apart. There, at one mean-value k-point, away from Γ, VASP relaxed twelve defect structures with PBEsol, and then, with r²SCAN, the best at each charge that the defect held. A relaxation stops, often at its first step in the second functional, once it is predicted to gain under 4 meV more in the first or 8 meV in the second, and that gain is counted. One that runs out of steps may have up to 50 meV left. The size correction (after Kumagai and Oba) uses a static permittivity of 10.6 to 13.1 by axis. Of two sites it is on the one that is lowest at a charge of +1, by 1.40 eV in PBEsol. Its other charges were started only there, and on another site its levels may differ.", "Only the nearest neighbours are listed, so longer bonds may be left out."], "caution": "Some of these results are doubtful; see the notes after them.", "values": {"host_band_gap_eV": 1.24, "stable_charges": [1, -1], "further_charges_may_be_stable": true, "transition_levels": [{"charges": "+1/-1", "above_valence_band_eV": 0.71, "below_conduction_band_eV": 0.54}]}, "structure": {"cell": {"a": 5.176, "b": 5.104, "c": 7.56, "beta": 98.76}, "sites": [["Mg", "2a", 0, 0, 0], ["P", "4e", 0.2536, 0.206, 0.7536], ["P", "4e", 0.3975, 0.6086, 0.0994]], "relaxed_in": "r²SCAN", "starting_structure": "a measured one from the Crystallography Open Database"}, "ground_state": {"method": "r²SCAN", "program": "our DFT code", "energy_above_hull_meV_per_atom": 0, "magnetic_order": "none"}, "notes_on_the_results": {"notes": ["VASP then ran DD-RSH-CAM on three of the defect's structures and on the perfect cell, with the atoms held. Those are the states that were stable in r²SCAN or might become so, and the hybrid hasn't tested any other charge. The valence-band top is the perfect cell's highest level, moved by r²SCAN's step from its k-point to the true top, and the gap of 1.2 eV is DD-RSH-CAM's by our DFT code. DD-RSH-CAM's share of exact exchange falls from 100% at short range to 11% at long range, which is the inverse of the crystal's electronic permittivity, and is half way between at 0.4 Å.", "As the Fermi level rises through the gap, the defect's charge goes from +1 to −1. (+1/−1) lies 0.71 eV above the valence-band top and 0.54 eV below the conduction-band bottom. It takes more than one electron at once, but there the charge 0 lies 0.07 eV higher, so near that a negative U isn't shown.", "Counting from the valence-band top, the study from r²SCAN's energies, in HSE06's gap of 1.2 eV, has (+1/0) at 0.56 eV; (0/−1) at 0.67 eV. That puts (+1/0) 0.64 eV and (0/−1) 0.53 eV below HSE06's conduction-band bottom. Not all of that study's levels are settled.", "At a charge of +1, it has 2 P at 1.73 Å and 1 Mg at 2.81 Å, where P had 2 P at 2.18 Å and 2 Mg at 2.62 to 2.65 Å (of which 1 Mg is now 3.26 Å away), and lies 0.6 Å off the site. At a charge of −1, it has 1 P at 1.62 Å and 2 Mg at 2.13 Å, where P had 2 P at 2.18 Å and 2 Mg at 2.62 to 2.65 Å (of which 1 P is now 2.99 Å away), and lies 0.9 Å off the site, and one Mg atom has moved 0.8 Å towards the defect's site.", "At a charge of −1, DD-RSH-CAM leaves a force of 0.9 eV/Å, net of any in the perfect cell, on an atom, so that state might gain up to some tenths of an eV by relaxing.", "The remaining notes are on the crystal's structure and ground state.", "At its size, the gap in r²SCAN is typically 20 to 40% too narrow, by our tests, and can be under half the real one."]}, "run_times": {"this_property": ["Our DFT code, r²SCAN DFPT permittivity and Born charges with their ground state (10 atoms, 120 k-points, further k-points of its own for the field's response): 36 s on 16 vCPUs (AMD EPYC).", "Our DFT code, RPA@r²SCAN dielectric matrix at one q-point with its ground state (10 atoms, 4 k-points, 823 empty bands, 150 eV screening cutoff): 18 s on 16 vCPUs (Intel Xeon).", "Our DFT code, DD-RSH-CAM single point (10 atoms, 90 k-points): 93 s on 16 vCPUs (Intel Xeon).", "Our DFT code, DD-RSH-CAM's screened stand-in single point with band energies (10 atoms, 90 k-points, bands at 1 k-point): 1.7 min on 16 vCPUs (Intel Xeon).", "Our DFT code, r²SCAN single point (10 atoms, 48 k-points): 5 s on 4 vCPUs (Intel Xeon 6975P-C).", "Our DFT code, HSE06 single point with band energies (10 atoms, 90 k-points, bands at 1 k-point): 37 s on 16 vCPUs (Intel Xeon).", "Our DFT code, r²SCAN single point with band energies (10 atoms, 96 k-points, bands at 4 k-points): 9 s on 4 vCPUs (Intel Xeon).", "Our DFT code, r²SCAN DFPT Γ-point phonons, permittivity and Born charges with their ground state (10 atoms, 120 k-points, further k-points of its own for the field's response): 48 s on 16 vCPUs (AMD EPYC).", "pydefect, finite-size charge corrections, 13 runs: 2 to 3 s each on 4 vCPUs (AMD EPYC), summing to 32 s.", "Its runs, timed or not, include those on the perfect crystal, and the semilocal search for the defect's structures."]}}